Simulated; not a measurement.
{"formula": "Ho3Co2Ge3", "space_group": "Cmcm", "property": "altermagnetism and spin splitting", "method": {"name": "r²SCAN", "program": "our DFT code", "known_error": "Its classing of a given order agreed with a second analysis for all 137 antiferromagnets in our tests, so it is as sure as the calculated order and structure."}, "notes": ["The class leaves out the moments of the 4f electrons that are held in the core, and so holds only while those have no order of their own.", "The remaining notes are on the crystal's structure and ground state.", "Ho is calculated as trivalent, with its 4f electrons held in the core, so their moment and levels are left out. Its PAW file is pslibrary's, regenerated with an added f projector that was set by agreement with VASP.", "r²SCAN can give a metal moments that are too large, or that the real one lacks, and can choose the wrong order."], "values": {"is_altermagnet_without_4f_moments": false, "largest_spin_moment_within_a_sphere_without_4f_moments_μB": 1.26, "best_other_order_less_best_altermagnet_meV_per_magnetic_atom": -40}, "structure": {"cell": {"a": 4.17, "b": 10.366, "c": 13.812}, "sites": [["Ho", "4c", 0, 0.1371, 0.25], ["Ho", "8f", 0, 0.4156, 0.1097], ["Co", "8f", 0, 0.2904, 0.5871], ["Ge", "4c", 0, 0.8343, 0.25], ["Ge", "8f", 0, 0.1207, 0.0412]], "relaxed_in": "r²SCAN", "starting_structure": "a calculated one from the Open Quantum Materials Database"}, "ground_state": {"method": "r²SCAN", "program": "our DFT code", "energy_above_hull_meV_per_atom": 0, "magnetic_order_without_4f_moments": "antiferromagnetic"}, "notes_on_the_results": {"notes": ["In the calculated order, spins are parallel out to 4.50 Å, and opposed in all of the Co–Co pairs at 4.97 Å and in all at 5.59 Å. The real crystal's pattern can be another.", "It isn't an altermagnet, since a translation takes one spin's atoms to the other's, which makes the two spins' bands the same at every k-point. Of the orders that were searched, the best altermagnet lies 40 meV per Co higher. That compares the best order of each sort on the structure and k-points of the search's rougher runs, and so leaves out what each gains by relaxing."]}}